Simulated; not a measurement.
{"formula": "TiNi5Pt6", "space_group": "Cmmm", "property": "magnetic ground state among collinear orders", "method": {"name": "r²SCAN", "program": "dft", "known_error": "On metals of V to Ni other than oxides and halides in our tests, it told rightly whether a magnet has a net moment or is an antiferromagnet in 82 of 96, made strong magnets' net moments 14% too large on average, and gave moments to 13 of 22 that have no magnetic order. Its competing phases and elements may have used any of our builds. Put on one zero, their energies agreed within 0.13 meV per atom in nine of ten, but about one magnetic run in fifty ended in another state."}, "notes": ["The moments are spins alone, and a site's is that within a sphere whose radius is about 0.4 of its atom's shortest bond.", "A label such as Ni1 counts that element's sites, in the structure's order.", "The values with spin–orbit coupling rest on a further run, with no atom moved and the spins started along c. All the others leave it out.", "Moments that are too large can reverse the polarisation's sign, as they do in iron.", "In our tests r²SCAN made most magnetic metals' net moments too large, a few by over half. A weak moment can be several times too large, and even a large one may not be real."], "caution": "Some of these results are doubtful; see the notes after them.", "structure": {"cell": {"a": 3.84, "b": 11.496, "c": 7.285}, "sites": [["Ti", "2a", 0, 0, 0], ["Ni", "2d", 0, 0, 0.5], ["Ni", "4i", 0, 0.3321, 0], ["Ni", "4j", 0, 0.3397, 0.5], ["Pt", "4l", 0, 0.5, 0.2469], ["Pt", "8n", 0, 0.1679, 0.2526]], "relaxed_in": "r²SCAN", "starting_structure": "a calculated one from the Alexandria database"}, "values": {"magnetic_order": "ferromagnetic", "kind_of_order_is_decided_in_this_method": true, "net_moment_μB_per_formula_unit": 5.07, "magnetisation_T": 0.37, "site_moments_μB": {"Ti": -0.19, "Ni1": 0.92, "Ni2": 0.76, "Ni3": 0.93, "Pt1": 0.21, "Pt2": 0.24}, "spin_polarisation_at_fermi_level_percent": -55, "with_spin_orbit": {"sizes_of_spin_moments_μB": {"Ti": 0.18, "Ni": {"from": 0.73, "to": 0.91}, "Pt": 0.22}, "net_spin_moment_μB_per_formula_unit": 4.88}, "without_it_on_the_same_k_points": {"sizes_of_spin_moments_μB": {"Ti": 0.19, "Ni": {"from": 0.75, "to": 0.92}, "Pt": 0.23}, "net_spin_moment_μB_per_formula_unit": 4.99}, "list_of_orders": [{"order": "parallel spins", "energy_meV_per_magnetic_atom": 0}, {"order": "spins opposed in none of the Ni1–Ni3 pairs at 2.66 Å, none of the Ni2–Ni2 pairs at 2.69 Å, none of the Ni3–Ni3 pairs at 2.82 Å and half of the Ni2–Ni3 pairs at 3.64 Å", "energy_meV_per_magnetic_atom": 24}, {"order": "spins opposed in none of the Ni1–Ni3 pairs at 2.66 Å, all of the Ni2–Ni2 pairs at 2.69 Å, none of the Ni3–Ni3 pairs at 2.82 Å and half of the Ni2–Ni3 pairs at 3.64 Å", "energy_meV_per_magnetic_atom": 25}, {"order": "spins opposed in all of the Ni1–Ni3 pairs at 2.66 Å, none of the Ni2–Ni2 pairs at 2.69 Å, none of the Ni3–Ni3 pairs at 2.82 Å and none of the Ni2–Ni3 pairs at 3.64 Å", "energy_meV_per_magnetic_atom": 28}]}, "ground_state": {"method": "r²SCAN", "program": "dft", "energy_above_hull_meV_per_atom": 9}, "notes_on_the_results": {"notes": ["By their coarse meshes of k-points, the list's energies can be several meV off.", "The polarisation is averaged over about 0.1 eV, and is negative since it favours the minority spin.", "This is the lowest state found from 28 collinear starts. The list's distances and energies, per Ni, are from rougher runs with fewer k-points, on the structure relaxed from parallel spins. With the two compared states relaxed and with the full k-points, the best other state lies 24 meV per Ni higher. The list leaves out further states, from +37 up."]}}